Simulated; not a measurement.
{"formula": "Hf4TiN4", "space_group": "I4/m", "property": "orbital make-up of the electronic states", "method": {"name": "r²SCAN, with Löwdin's projections of the states", "program": "our DFT code", "known_error": "In our tests on 61 crystals, our DFT code and VASP agreed within 0.05 eV on a centre and 1 point on a share nine times in ten, but another choice of orbitals often changes a share by 10 to 60% of itself, and typically moves a centre by 0.1 eV, or by 0.3 for an early metal's d and 0.7 for a metal's p."}, "notes": ["Our DFT code projects the states on free atoms' orbitals, made orthogonal by Löwdin's method, and our own script averages over energy, so counts and shares are approximate.", "A shell's centre is the mean energy of the middle 80% of its filled states, over all its element's atoms, and its marks are the means around their 10% and 90% points. Its count includes its share of the bonds, so a formally empty shell has one too.", "What a shell has below the lowest energy that is counted, as in the 2s bands of N, O and F, is left out, so its count can be short.", "Energies are from the Fermi level, and states are counted down to −12 eV. A shell may have gaps between its marks, so its centre is a mean and needn't be a level. Weight in a distant band can pull a mark far out, and the centre too.", "Densities of states are of both spins, and are converged to about 5%, except beside narrow peaks and in dips. Those at the Fermi level are averaged over about 0.1 eV, so beside a steep edge they take in its tail.", "The rest of the states lies in shells that aren't named, such as most elements' outer s, or in no orbital, as between the atoms. Most metals' empty p shells aren't projected on, so their neighbours' counts and shares take in part of that weight.", "These states are calculated without spin–orbit coupling, which would split Hf 5d."], "caution": "The crystal's structure or ground state is in some doubt; see the notes after the results.", "structure": {"cell": {"a": 7.014, "c": 4.55}, "sites": [["Hf", "8h", 0.1961, 0.3943, 0], ["Ti", "2a", 0, 0, 0], ["N", "8h", 0.0979, 0.7018, 0]], "relaxed_in": "r²SCAN", "starting_structure": "a calculated one from the Alexandria database"}, "values": {"filled_shells": {"Hf 5d": {"electrons_per_atom": 2.5, "centre_eV": -3.92, "lower_mark_eV": -7.1, "upper_mark_eV": -0.5}, "Ti 3d": {"electrons_per_atom": 2.7, "centre_eV": -2.1, "lower_mark_eV": -5.9, "upper_mark_eV": -0.2}, "N 2p": {"electrons_per_atom": 4.1, "centre_eV": -5.65, "lower_mark_eV": -7.3, "upper_mark_eV": -4.1}}, "states_at_the_fermi_level_per_eV_per_atom": 0.4, "mean_states_per_eV_per_atom_in_ranges_from_the_fermi_level": {"−1.5 to 0 eV": 0.34, "−0.3 to 0 eV": 0.41, "0 to 0.3 eV": 0.38, "0 to 1.5 eV": 0.36}, "shares_at_the_fermi_level_percent": {"Hf 5d": 48, "Ti 3d": 35, "N 2p": 11, "the rest": 6}, "states_at_the_fermi_level_per_eV_per_atom_of_its_element": {"Hf 5d": 0.44, "Ti 3d": 1.27, "N 2p": 0.099}}, "ground_state": {"method": "r²SCAN", "program": "our DFT code", "energy_above_hull_meV_per_atom": 53, "magnetic_order": "ferromagnetic", "kind_of_order_is_decided_in_this_method": false}, "notes_on_the_results": {"notes": ["Within 1.5 eV of the Fermi level the density of states, per eV and atom and averaged over about 0.1 eV, is highest (0.48) at −0.30 eV. Within 1.5 eV of the Fermi level it is lowest (0.21) at the lower end of that range.", "The remaining notes are on the crystal's structure and ground state.", "The magnetic order is undecided, since the lowest states are too close to rank with confidence. DFT often gives a metal weak moments that the real one lacks, so this one's may not be real."]}, "run_times": {"this_property": ["Our DFT code, r²SCAN single point with density of states, 2 runs (9 atoms, 17×17×17 k-mesh for the density of states, spin-polarised): 71 s (9×9×9 k-mesh) and 2.5 min (14×14×14 k-mesh) on 16 vCPUs (AMD EPYC)."]}}